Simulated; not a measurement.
{"formula": "Cs2Ca3(SO4)4", "space_group": "P2_1/c", "property": "effective masses", "method": {"name": "r²SCAN without spin–orbit coupling or phonons, as the bare bands' conductivity masses, averaged over each edge's carriers at 300 K", "program": "The DFT code and BoltzTraP2 26.3.1", "known_error": "We have no test on bands as narrow as its holes', whose masses depend strongly on the functional, and whose real carriers often hop as small polarons, while in our tests the electrons' masses of 12 semiconductors were 8% off HSE06's."}, "notes": ["A carrier's mass is the harmonic mean over directions.", "The distance to the next band is the least at one k-point, among the states within 0.1 eV of the edge.", "A density-of-states mass gives the effective density of states at 300 K, and can lie under the conductivity mass where a band isn't parabolic.", "Values are capped at 50 mₑ. A heavier mass is only rough, and the interpolation's noise can make it far too light.", "Coordinates of k are in the reciprocal axes of the conventional cell.", "The remaining notes are on the crystal's structure and ground state.", "The gap in r²SCAN is typically 20 to 30% too narrow, by our tests."], "caution": "Some of these results are doubtful; see the notes after them.", "values": {"electron_mass_mₑ": 0.55, "electron_masses_by_direction_mₑ": {"at 19° from a": 0.52, "along b": 0.56, "at 19° from the normal to the ab plane": 0.57}, "electron_density_of_states_mass_mₑ": 0.54, "effective_density_of_conduction_states_at_300_K_per_cm3": 9.9e+18, "conduction_bottom_at": "Γ", "distance_to_the_next_conduction_band_eV": 1.0, "hole_mass_mₑ": 19, "hole_masses_by_direction_mₑ": {"along b": 13, "normal to the bc plane": 14, "along c": "over 50"}, "hole_density_of_states_mass_mₑ": 15, "effective_density_of_valence_states_at_300_K_per_cm3": 1.4e+21, "valence_top_at": "near k = (0.2, 0, −0.36)", "distance_to_the_next_valence_band_eV": 0.0}, "structure": {"cell": {"a": 9.939, "b": 9.372, "c": 9.903, "beta": 118.91}, "sites": [["Cs", "4e", 0.3377, 0.1671, 0.4394], ["Ca", "2a", 0, 0, 0], ["Ca", "4e", 0.2444, 0.6283, 0.2422], ["S", "4e", 0.0253, 0.6633, 0.8295], ["S", "4e", 0.393, 0.5603, 0.6467], ["O", "4e", 0.0086, 0.683, 0.3533], ["O", "4e", 0.0771, 0.6574, 0.7108], ["O", "4e", 0.124, 0.0906, 0.7301], ["O", "4e", 0.1408, 0.5968, 0.9736], ["O", "4e", 0.2661, 0.0447, 0.1006], ["O", "4e", 0.3783, 0.6725, 0.7436], ["O", "4e", 0.3867, 0.6253, 0.5079], ["O", "4e", 0.4579, 0.5116, 0.2592]], "relaxed_in": "r²SCAN", "starting_structure": "a measured one from the Crystallography Open Database"}, "ground_state": {"method": "r²SCAN", "program": "dft", "energy_above_hull_meV_per_atom": 12, "magnetic_order": "none"}, "notes_on_the_results": {"notes": ["The valence band comes within 0.02 eV of its top at Γ too.", "Holes, whose edge lies at a point near k = (0.2, 0, −0.36): 12.9 mₑ along b, 13.9 normal to the bc plane and 140 along c, with a harmonic mean of 19.2. Their band comes within 0.02 eV of that edge at Γ, where the gap counts as direct. Their density-of-states mass, with all bands and valleys, is 14.9 mₑ. At the edge's own wavevector, the next band lies 0.06 eV lower. Among the states within 0.1 eV of the edge, that vertical distance falls to zero.", "A check of the slopes at some points suggests that the interpolation makes the holes about 10% too heavy."]}, "run_times": {"this_property": ["r²SCAN single point with band energies, 6 runs (50 atoms, 16 k-points): from 11 s (bands at 1 k-point) to 2.1 min (bands at 320 k-points) on 16 vCPUs (AMD EPYC), summing to 7.8 min.", "BoltzTraP2, band interpolation and Boltzmann transport (50 atoms, 15 bands, 337 irreducible k-points): 5 s on 4 vCPUs (AMD EPYC).", "Together these used 2.1 vCPU-hours."]}}